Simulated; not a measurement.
{"formula": "LiNd2HO3", "space_group": "Immm", "property": "infrared spectrum", "method": {"name": "r²SCAN, from the harmonic vibrations at Γ and the Born charges", "program": "our DFT code", "known_error": "In our tests of r²SCAN on 200 measured infrared and Raman lines of 41 crystals, half of the frequencies were within 1.6% and nine in ten within 7%, soft ones worst, but no intensity was compared with a measurement; none of those tests used our PAW files with 4f in the core."}, "notes": ["By symmetry, the optical modes are 2Ag + 2B2g + 2B3g, seen in Raman spectra alone; and 4B1u + 4B2u + 4B3u, seen in infrared spectra alone.", "Only a few kinds of bond are examined in naming a mode's motion, so it may also stretch others.", "The lines are at their harmonic, transverse frequencies. Stability away from Γ wasn't calculated. Intensities are areas, averaged over directions and for a mole of the formula as it's written. A relative one has the largest as 100, and is null where symmetry forbids the line. Brackets give the direction of the field that is absorbed. Only the main shares of the kinetic energy are given.", "The remaining notes are on the crystal's structure and ground state.", "Nd is calculated as trivalent, with its 4f electrons held in the core, so their moment and levels are left out. Its PAW file is pslibrary's, regenerated with an added f projector that was set by agreement with VASP.", "The gap in r²SCAN is usually too narrow, but the 4f levels that are left out, above all Pr's and Tb's, can really lie inside a wide gap, and make the real one narrower still."], "caution": "Some of these results are doubtful; see the notes after them.", "values": {"infrared_active_lines": 12, "strongest_line_cm-1": 296, "its_intensity_km_per_mol": 1244, "total_intensity_km_per_mol": 7417, "highest_polar_longitudinal_frequency_cm-1": 1468, "lines": [{"frequency_cm-1": 101, "symmetry": "B3g", "relative_intensity": null, "raman_active": true, "kinetic_energy": "Nd 100%"}, {"frequency_cm-1": 109, "symmetry": "B2g", "relative_intensity": null, "raman_active": true, "kinetic_energy": "Nd 100%"}, {"frequency_cm-1": 185, "symmetry": "B3u (∥ a)", "relative_intensity": 73, "raman_active": false, "kinetic_energy": "O 89%"}, {"frequency_cm-1": 207, "symmetry": "B2u (∥ b)", "relative_intensity": 94, "raman_active": false, "kinetic_energy": "O 82%"}, {"frequency_cm-1": 216, "symmetry": "B1u (∥ c)", "relative_intensity": 69, "raman_active": false, "kinetic_energy": "Li 74%, O 26%"}, {"frequency_cm-1": 233, "symmetry": "Ag", "relative_intensity": null, "raman_active": true, "kinetic_energy": "Nd 99%"}, {"frequency_cm-1": 267, "symmetry": "B2g", "relative_intensity": null, "raman_active": true, "kinetic_energy": "O 100%"}, {"frequency_cm-1": 296, "symmetry": "B1u (∥ c)", "relative_intensity": 100, "raman_active": false, "kinetic_energy": "O 62%, Li 20%, Nd 16%"}, {"frequency_cm-1": 304, "symmetry": "B3g", "relative_intensity": null, "raman_active": true, "kinetic_energy": "O 100%"}, {"frequency_cm-1": 330, "symmetry": "B2u (∥ b)", "relative_intensity": 1, "raman_active": false, "kinetic_energy": "O 76%, Li 18%"}, {"frequency_cm-1": 348, "symmetry": "B3u (∥ a)", "relative_intensity": 34, "raman_active": false, "kinetic_energy": "O 79%"}, {"frequency_cm-1": 429, "symmetry": "B1u (∥ c)", "relative_intensity": 11, "raman_active": false, "kinetic_energy": "O 83%"}, {"frequency_cm-1": 438, "symmetry": "Ag", "relative_intensity": null, "raman_active": true, "kinetic_energy": "O 99%"}, {"frequency_cm-1": 494, "symmetry": "B3u (∥ a)", "relative_intensity": 29, "raman_active": false, "kinetic_energy": "Li 81%, O 17%"}, {"frequency_cm-1": 734, "symmetry": "B2u (∥ b)", "relative_intensity": 31, "raman_active": false, "kinetic_energy": "Li 77%, O 21%", "motion": "stretches Li–O"}, {"frequency_cm-1": 841, "symmetry": "B1u (∥ c)", "relative_intensity": 68, "raman_active": false, "kinetic_energy": "H 83%"}, {"frequency_cm-1": 1009, "symmetry": "B2u (∥ b)", "relative_intensity": 64, "raman_active": false, "kinetic_energy": "H 94%"}, {"frequency_cm-1": 1454, "symmetry": "B3u (∥ a)", "relative_intensity": 23, "raman_active": false, "kinetic_energy": "H 96%", "motion": "stretches Li–H"}]}, "structure": {"cell": {"a": 3.488, "b": 3.685, "c": 12.669}, "sites": [["Li", "2a", 0, 0, 0], ["Nd", "4i", 0, 0, 0.3642], ["O", "2d", 0.5, 0, 0.5], ["O", "4i", 0, 0, 0.176], ["H", "2b", 0, 0.5, 0.5]], "relaxed_in": "r²SCAN", "starting_structure": "a calculated one from the Materials Project"}, "ground_state": {"method": "r²SCAN", "program": "our DFT code", "energy_above_hull_meV_per_atom": 0, "magnetic_order_without_4f_moments": "none"}, "notes_on_the_results": {"notes": ["The second strongest line, at 207 cm⁻¹, is 94% as strong as the strongest, so a small error could make them change places.", "The Born charges, as means over directions and each element's atoms, are 0.89 for Li, 3.94 for Nd, −2.62 for O and −0.92 for H. A line's dipole needn't follow from the mean Born charges, since their principal values run from −2.98 to −1.93 for O and from −1.16 to −0.57 for H."]}, "run_times": {"this_property": ["Our DFT code, r²SCAN DFPT Γ-point phonons, permittivity and Born charges with their ground state (7 atoms, 144 k-points, 192-point k-mesh for the field's response in a reduced basis, 448-point k-mesh for the sum of the electric susceptibility): 97 s on 16 vCPUs (AMD EPYC)."]}}